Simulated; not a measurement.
{"formula": "TiFe6Ge6", "space_group": "P6/mmm", "property": "magnetocrystalline anisotropy and orbital moments", "method": {"name": "r²SCAN with spin–orbit coupling, in the projected form, by second variation, summed by tetrahedra, without the spins' canting", "program": "dft", "known_error": "On 20 ferromagnetic metals in our tests, given their measured structures and orders, it had the measured easy direction for 16 and the anisotropy constant within a factor of two for 10, but another order can reverse its sign. r²SCAN has no unique form for spins that can tilt. On 60 random magnets with small cells, in the DFT code but with smearing, older PAW data and coarser k-meshes, the spin–orbit part in its multicollinear form, which we trust less, differed from the projected form's by a median of 21%, and had the other sign for 6."}, "notes": ["The anisotropy is for 0 K, and includes the dipolar energy. We haven't tested the orbital moments against measurements.", "The remaining notes are on the crystal's structure and ground state.", "r²SCAN puts the magnetic metals Cr, Fe and Co too low in energy beside many of their compounds, so one that has been made can seem unstable, most of all where that element is among its competing phases.", "r²SCAN can give a metal moments that are too large, or that the real one lacks, and can choose the wrong order."], "caution": "Some of these results are doubtful; see the notes after them.", "structure": {"cell": {"a": 5.024, "c": 8.077}, "sites": [["Ti", "1a", 0, 0, 0], ["Fe", "6i", 0.5, 0, 0.2494], ["Ge", "2c", "1/3", "2/3", 0], ["Ge", "2d", "1/3", "2/3", 0.5], ["Ge", "2e", 0, 0, 0.3308]], "relaxed_in": "r²SCAN", "starting_structure": "a calculated one from the Materials Project"}, "values": {"anisotropy_constant_MJ_per_m3": -0.52, "anisotropy_energy_meV_per_magnetic_atom": -0.096, "easy_plane_at_right_angles_to": "c", "direction_is_clear_of_the_k_point_error": true, "orbital_moments_μB": {"spins along c": {"Fe": 0.053}, "spins along a": {"Fe": 0.054}}}, "ground_state": {"method": "r²SCAN", "program": "dft", "energy_above_hull_meV_per_atom": 7, "magnetic_order": "antiferromagnetic"}, "notes_on_the_results": {"notes": ["In the calculated order, spins are parallel out to 2.51 Å, and opposed in all of the Fe–Fe pairs at 4.03 Å and in all at 4.05 Å. The real crystal's pattern can be another.", "Spin–orbit coupling is added to the collinear state by second variation. In r²SCAN the spin moments within atomic spheres are Fe ±2.51 μB.", "The spins lie in the plane at right angles to c. Along c they cost 0.096 meV per magnetic atom more, so K = −0.52 MJ/m³, to within about 0.03 from the k-points and how they are summed.", "In meV per magnetic atom, the energy along a less that along c is made of +0.016 from spin–orbit coupling in second variation with smearing, +0.006 from removing the smearing and −0.118 from the dipolar fields between the atoms (without a sample's shape). Half the change in each element's spin–orbit energy is Ti −0.003, Fe +0.092, Ge −0.074. That splits what two elements cause together equally between them, and would add up to the first part if second order were exact.", "Orbital moments are means over a site's atoms, projected on orthogonalised (Löwdin) atomic orbitals, in second variation, and positive where parallel to the atom's spin.", "The elements' parts nearly cancel, so second variation may be far off a self-consistent result.", "The dipolar part is summed over the spin density of the run without spin–orbit coupling. It leaves out each atom's field on itself, taking an atom to be all the points that lie nearest to it. With touching spheres as the atoms, it would be −0.117 meV per magnetic atom, in place of −0.118.", "In its projected form, r²SCAN sees the spin density only along the direction that is being tested, so a tilt of the spins away from that direction has no exchange field. Symmetry lets the spins cant when they lie along some of these directions. The projected form leaves out the energy of that canting, which can exceed the whole anisotropy, and reverse its sign.", "The finest k-mesh has 2,560 points. The directions' energies are summed on it by tetrahedra, which have no smearing but converge more slowly with the k-mesh. The density, the spin and orbital moments and the elements' shares have a Gaussian smearing of 0.1 eV. The PAW data and the cutoff, of 561 eV, are the defaults of the DFT code."]}, "run_times": {"this_property": ["r²SCAN single point (13 atoms, 320 k-points, spin-polarised): 35 s on 4 vCPUs (Intel Xeon).", "NumPy and SciPy, dipolar sum over the spin density: 7 s on 4 vCPUs (Intel Xeon).", "r²SCAN single point with force-theorem magnetic anisotropy, continued from the converged state (13 atoms, 320 k-points, 2,560-point k-mesh for the non-self-consistent bands, spin-polarised): 6.5 min on 4 vCPUs (Intel Xeon).", "Together these used 29 vCPU-minutes."]}}